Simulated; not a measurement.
{"formula": "KPSe2S", "space_group": "Immm", "property": "refractive index and optical absorption", "method": {"name": "r²SCAN+rVV10 by independent particles, moved to HSE06's gap, without excitons, local fields, phonons or spin–orbit coupling", "program": "dft", "known_error": "In our tests on 54 crystals with direct gaps over 1.2 eV, it missed the refractive index measured below the gap by 3% on average, while Abbe numbers were about a quarter too high, and absorption near the edge was often only half the measured."}, "notes": ["Local fields, which are strong in a molecule or a molecular ion, would lower the index most along its bonds, and can halve the birefringence.", "The onsets share the error of HSE06's gap. In our tests on 150 semiconductors to which it gave 1 to 4 eV, HSE06 missed the measured gap by 0.3 eV on average, and was up to about 1 eV too narrow in ionic ones.", "Coordinates of k are in the reciprocal axes of the conventional cell.", "The remaining notes are on the crystal's structure and ground state.", "The gap in r²SCAN+rVV10 is typically 20 to 30% too narrow, by our tests."], "caution": "Some of these results are doubtful; see the notes after them.", "structure": {"cell": {"a": 7.134, "b": 8.352, "c": 9.282}, "sites": [["K", "4g", 0, 0.2597, 0], ["P", "4i", 0, 0, 0.3413], ["Se", "8m", 0.2557, 0, 0.2232], ["S", "4h", 0, 0.1871, 0.5]], "relaxed_in": "r²SCAN+rVV10", "starting_structure": "a calculated one, made by putting other elements into a structure from the Materials Project or the Crystallography Open Database and relaxing it with the learned potential PET-OMat"}, "values": {"refractive_index_at_long_wavelengths": 2.27, "electronic_permittivity": 5.13, "refractive_index_at_589_nm": 2.47, "refractive_index_at_589_nm_by_polarisation": {"along a": 2.73, "along b": 2.18, "along c": 2.47}, "birefringence_at_long_wavelengths": 0.378, "birefringence_at_589_nm": 0.549, "abbe_number": null, "onset_of_direct_absorption_at_1_per_μm_eV": 2.21, "onset_above_band_gap_eV": 0.31, "onset_of_direct_absorption_at_10_per_μm_eV": 2.98, "direct_absorption_at_589_nm_per_μm": 0.74, "efficiency_of_an_ideal_solar_cell_0.5_μm_thick_by_direct_absorption_percent": 18.9}, "ground_state": {"method": "r²SCAN+rVV10", "program": "dft", "energy_above_hull_meV_per_atom": 22, "magnetic_order": "none"}, "notes_on_the_results": {"notes": ["Every transition is moved up by 0.63 eV, which makes the least direct gap 1.93 eV, as in HSE06. The band gap in HSE06 is 1.90 eV, and without phonons nothing is absorbed between the two.", "The transition across r²SCAN+rVV10's least direct gap, at the zone-boundary point k = (0, 0.5, 0.5), is forbidden or nearly so: its Kane energy 2|p|²/m is under 0.01 eV. The first transition at that point whose mean Kane energy is 1 eV or more lies 1.10 eV higher.", "Some polarisation reaches 1 per μm at 1.94 eV, and at 2.65 eV all of them do, a spread of 0.71 eV. By axis, it is first reached at 1.94 eV along a, 2.46 eV along b and 2.65 eV along c. In between, the strongest absorption falls back to 1.7 per μm, at 2.16 eV.", "Up to 9 eV, the mean ε₂, smoothed by 0.1 eV, has peaks of 4.2 at 4.3 eV and 9.4 at 8.2 eV.", "Light of 589 nm lies above the direct gap, so the index there is the real part of a complex one, which we haven't tested and which can change fast with the wavelength. The mean index rises by 0.1866 from 656 to 486 nm, for an Abbe number of 7.9, which doesn't count, since the crystal absorbs at or near those wavelengths.", "Sunlight (AM1.5G) offers 17.0 mA/cm² above the band gap of 1.90 eV, of which a film 500 nm thick on a mirror, with no reflection at its front, absorbs 12.9. With only the radiative loss of a perfect absorber with that gap, a film's efficiency would be 18.9%."]}, "run_times": {"this_property": ["HSE06 single point with band energies (10 atoms, 4×4×4 k-mesh, bands at 3 k-points): 23 s on 16 vCPUs (Intel Xeon).", "r²SCAN+rVV10 single point with independent-particle optics (10 atoms, 72 k-points, 36-point k-mesh for the optics, 102 bands, k·p interpolation between the k-points): 2.8 min on 4 vCPUs (Intel Xeon).", "r²SCAN+rVV10 single point with independent-particle optics (10 atoms, 72 k-points, 1 k-point for the optics, 16 empty bands): 54 s on 4 vCPUs (Intel Xeon).", "Together these used 21 vCPU-minutes."]}}